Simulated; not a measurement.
{"formula": "Eu2Co12P7", "space_group": "P-6", "property": "plasma frequency and Fermi velocity", "method": {"name": "r²SCAN", "program": "The DFT code and BoltzTraP2 26.3.1", "known_error": "In our tests on 28 metals, its plasma frequencies missed the measured ones by 13% in the median and were mostly too high, most of all in the magnets Fe and FeSn, at 1.7 and 2.6 times the measured."}, "notes": ["BoltzTraP2 interpolated the bands from 260 irreducible k-points. The sums over the Fermi surface are at 300 K, without spin–orbit coupling. The plasma frequency is Drude's, unscreened. All electrons are taken to have one mean free path λ, which isn't calculated. Correlations that make electrons heavier are left out.", "These are the figures of the magnetic order that is given, and can change much with that order.", "The remaining notes are on the crystal's structure and ground state.", "r²SCAN puts Eu's filled 4f levels too high, which narrows the gap of a compound of divalent Eu or closes it, and its volume can be 5% too small. It also binds trivalent Eu too weakly, by about 0.6 eV for each Eu atom beyond its usual error, in our test against measurement. r²SCAN puts the magnetic metals Cr, Fe and Co too low in energy beside many of their compounds, so one that has been made can seem unstable, most of all where that element is among its competing phases.", "r²SCAN can give a metal moments that are too large, or that the real one lacks, and can choose the wrong order."], "caution": "The crystal's structure or ground state is in some doubt; see the notes after the results.", "structure": {"cell": {"a": 8.972, "c": 3.639}, "sites": [["Eu", "1a", 0, 0, 0], ["Eu", "1d", "1/3", "2/3", 0.5], ["Co", "3j", 0.0912, 0.3904, 0], ["Co", "3j", 0.395, 0.2161, 0], ["Co", "3k", 0.0495, 0.7625, 0.5], ["Co", "3k", 0.5494, 0.1265, 0.5], ["P", "1e", "2/3", "1/3", 0], ["P", "3j", 0.0774, 0.636, 0], ["P", "3k", 0.2665, 0.0426, 0.5]], "relaxed_in": "r²SCAN", "starting_structure": "a calculated one from the Materials Project"}, "values": {"plasma_frequency_eV": 1.4, "rms_fermi_velocity_1e5_m_per_s": 1.53, "resistivity_times_mean_free_path_1e-16_ohm_m2": 43.0, "lowest_plasma_frequency_eV": 1.0, "highest_plasma_frequency_eV": 1.98, "resistivity_times_mean_free_path_along_best_axis_1e-16_ohm_m2": 23.7, "resistivity_times_mean_free_path_along_worst_axis_1e-16_ohm_m2": 72.7, "spin_polarisation_of_current_percent": 47}, "ground_state": {"method": "r²SCAN", "program": "dft", "energy_above_hull_meV_per_atom": 3, "magnetic_order": "ferromagnetic", "kind_of_order_is_decided_in_this_method": false}, "notes_on_the_results": {"notes": ["The plasma frequency is 1.00 eV in the ab plane and 1.98 along c, with a root mean square of 1.40.", "The resistivity times λ is 72.7 × 10⁻¹⁶ Ω m² in the ab plane and 23.7 along c, with a harmonic mean of 43.0.", "The mean plasma frequency is 1.20 eV for the majority spin and 0.72 eV for the minority spin, which add in squares. In these sums the two spins have 0.35 and 0.04 states per eV and atom, with root-mean-square velocities of 1.39 and 2.36 × 10⁵ m/s. With one relaxation time, the current's spin polarisation is 47%, in favour of the majority spin.", "The remaining notes are on the crystal's structure and ground state.", "The magnetic order is undecided, since the lowest states are too close to rank with confidence."]}, "run_times": {"this_property": ["r²SCAN single point with band energies, 7 runs (21 atoms, 504 k-points, spin-polarised): from 68 s (bands at 42 k-points) to 2.7 min (bands at 260 k-points) on 16 vCPUs (AMD EPYC), summing to 14 min.", "BoltzTraP2, band interpolation and Boltzmann transport, 3 runs (21 atoms, 26 bands): from 5 s (42 irreducible k-points) to 6 s (260 irreducible k-points) on 4 vCPUs (AMD EPYC), summing to 16 s.", "Together these used 3.6 vCPU-hours."]}}